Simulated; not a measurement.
{"formula": "SrRhAgAs", "space_group": "P4/nmm", "property": "orbital make-up of the electronic states", "method": {"name": "r²SCAN, with Löwdin's projections of the states", "program": "our DFT code", "known_error": "In our tests on 61 crystals, our DFT code and VASP agreed within 0.05 eV on a centre and 1 point on a share nine times in ten, but another choice of orbitals often changes a share by 10 to 60% of itself, and typically moves a centre by 0.1 eV, or by 0.3 for an early metal's d and 0.7 for a metal's p."}, "notes": ["Our DFT code projects the states on free atoms' orbitals, made orthogonal by Löwdin's method, and our own script averages over energy, so counts and shares are approximate.", "A shell's centre is the mean energy of the middle 80% of its filled states, over all its element's atoms, and its marks are the means around their 10% and 90% points. Its count includes its share of the bonds, so a formally empty shell has one too.", "Energies are from the Fermi level, and states are counted down to −12 eV, or −17 for As 4s and As 4p. A shell may have gaps between its marks, so its centre is a mean and needn't be a level. Weight in a distant band can pull a mark far out, and the centre too.", "Densities of states are of both spins, and are converged to about 5%, except beside narrow peaks and in dips. Those at the Fermi level are averaged over about 0.1 eV, so beside a steep edge they take in its tail.", "The rest of the states lies in shells that aren't named, such as most elements' outer s, or in no orbital, as between the atoms. Most metals' empty p shells aren't projected on, so their neighbours' counts and shares take in part of that weight.", "The empty d shell of Sr is projected on for the shares, and not for the counts.", "The d shell of Sr is wide enough to take in part of the neighbours' states, so its weight at the Fermi level can be too high."], "values": {"filled_shells": {"Rh 4d": {"electrons_per_atom": 8.2, "centre_eV": -3.28, "lower_mark_eV": -5.5, "upper_mark_eV": -1.4}, "Ag 4d": {"electrons_per_atom": 9.9, "centre_eV": -4.76, "lower_mark_eV": -5.6, "upper_mark_eV": -3.9}, "As 4s": {"electrons_per_atom": 1.7, "centre_eV": -11.98, "lower_mark_eV": -12.6, "upper_mark_eV": -6.9}, "As 4p": {"electrons_per_atom": 3.9, "centre_eV": -4.18, "lower_mark_eV": -5.9, "upper_mark_eV": -1.2}}, "states_at_the_fermi_level_per_eV_per_atom": 0.33, "mean_states_per_eV_per_atom_in_ranges_from_the_fermi_level": {"−1.5 to 0 eV": 0.36, "−0.3 to 0 eV": 0.36, "0 to 0.3 eV": 0.44, "0 to 1.5 eV": 0.59}, "shares_at_the_fermi_level_percent": {"Rh 4d": 27, "Sr 4d": 26, "As 4p": 20, "Ag 4d": 2, "As 4s": 1, "the rest": 24}, "states_at_the_fermi_level_per_eV_per_atom_of_its_element": {"Sr 4d": 0.34, "Rh 4d": 0.35, "Ag 4d": 0.025, "As 4s": 0.014, "As 4p": 0.26}}, "structure": {"origin_choice": 2, "cell": {"a": 3.999, "c": 11.222}, "sites": [["Sr", "2c", 0.25, 0.25, 0.2565], ["Rh", "2a", 0.75, 0.25, 0], ["Ag", "2b", 0.75, 0.25, 0.5], ["As", "2c", 0.25, 0.25, 0.872]], "relaxed_in": "r²SCAN", "starting_structure": "a calculated one from the Alexandria database"}, "ground_state": {"method": "r²SCAN", "program": "our DFT code", "energy_above_hull_meV_per_atom": 109, "magnetic_order": "none"}, "notes_on_the_results": {"notes": ["Within 1.5 eV of the Fermi level the density of states, per eV and atom and averaged over about 0.1 eV, is highest (0.91) at +0.75 eV. It stays above half of that from +0.18 to +0.97 eV. Within 1.5 eV of the Fermi level it is lowest (0.22) at −1.10 eV."]}, "run_times": {"this_property": ["Our DFT code, r²SCAN single point with density of states, 2 runs (8 atoms, 324 k-points, 1,734-point k-mesh for the density of states): 13 to 21 s each on 16 vCPUs.", "Of these, the runs added for the analysis of the shells (methods run: r²SCAN) used 3.5 vCPU-minutes.", "Of these, the runs added for the analysis of the Fermi level (methods run: r²SCAN) used 5.6 vCPU-minutes.", "A calculation may also rest on runs that weren't added for it."]}}